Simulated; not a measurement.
{"formula": "V2RhPtH", "space_group": "P4/mmm", "property": "orbital make-up of the electronic states", "method": {"name": "r²SCAN, with Löwdin's projections of the states", "program": "our DFT code", "known_error": "In our tests on 61 crystals, our DFT code and VASP agreed within 0.05 eV on a centre and 1 point on a share nine times in ten, but another choice of orbitals often changes a share by 10 to 60% of itself, and typically moves a centre by 0.1 eV, or by 0.3 for an early metal's d and 0.7 for a metal's p."}, "notes": ["Our DFT code projects the states on free atoms' orbitals, made orthogonal by Löwdin's method, and our own script averages over energy, so counts and shares are approximate.", "A shell's centre is the mean energy of the middle 80% of its filled states, over all its element's atoms, and its marks are the means around their 10% and 90% points. Its count includes its share of the bonds, so a formally empty shell has one too.", "Energies are from the Fermi level, and states are counted down to −12 eV, or −17 for V 3d. A shell may have gaps between its marks, so its centre is a mean and needn't be a level. Weight in a distant band can pull a mark far out, and the centre too.", "Densities of states are of both spins, and are converged to about 5%, except beside narrow peaks and in dips. Those at the Fermi level are averaged over about 0.1 eV, so beside a steep edge they take in its tail.", "The rest of the states lies in shells that aren't named, such as most elements' outer s, or in no orbital, as between the atoms. Most metals' empty p shells aren't projected on, so their neighbours' counts and shares take in part of that weight.", "These states are calculated without spin–orbit coupling, which would split Pt 5d."], "caution": "The crystal's structure or ground state is in some doubt; see the notes after the results.", "structure": {"cell": {"a": 3.869, "c": 3.821}, "sites": [["V", "2e", 0, 0.5, 0.5], ["Rh", "1a", 0, 0, 0], ["Pt", "1c", 0.5, 0.5, 0], ["H", "1b", 0, 0, 0.5]], "relaxed_in": "r²SCAN", "starting_structure": "a calculated one from the Open Quantum Materials Database"}, "values": {"filled_shells": {"V 3d": {"electrons_per_atom": 3.9, "centre_eV": -1.99, "lower_mark_eV": -5.4, "upper_mark_eV": -0.4}, "Rh 4d": {"electrons_per_atom": 8.3, "centre_eV": -3.29, "lower_mark_eV": -5.8, "upper_mark_eV": -1.3}, "Pt 5d": {"electrons_per_atom": 8.8, "centre_eV": -4.2, "lower_mark_eV": -5.5, "upper_mark_eV": -1.9}, "H 1s": {"electrons_per_atom": 1.1, "centre_eV": -8.24, "lower_mark_eV": -9.6, "upper_mark_eV": -4.8}}, "states_at_the_fermi_level_per_eV_per_atom": 0.49, "mean_states_per_eV_per_atom_in_ranges_from_the_fermi_level": {"−1.5 to 0 eV": 0.85, "−0.3 to 0 eV": 0.52, "0 to 0.3 eV": 0.55, "0 to 1.5 eV": 0.81}, "shares_at_the_fermi_level_percent": {"V 3d": 74, "Rh 4d": 12, "Pt 5d": 7, "the rest": 7}, "states_at_the_fermi_level_per_eV_per_atom_of_its_element": {"V 3d": 0.9, "Rh 4d": 0.28, "Pt 5d": 0.17, "H 1s": 0.011}}, "ground_state": {"method": "r²SCAN", "program": "our DFT code", "energy_above_hull_meV_per_atom": 12, "magnetic_order": "antiferromagnetic"}, "notes_on_the_results": {"notes": ["Within 1.5 eV of the Fermi level the density of states, per eV and atom and averaged over about 0.1 eV, is highest (1.31) at the upper end of that range. Within 1.5 eV of the Fermi level it is lowest (0.49) at the Fermi level.", "The remaining notes are on the crystal's structure and ground state.", "Only some starts reach its moments, and DFT often gives such a metal moments that the real one lacks, so this one's may not be real."]}, "run_times": {"this_property": ["Our DFT code, r²SCAN single point with density of states (5 atoms, 9×9×9 k-mesh, 17×17×17 k-mesh for the density of states, spin-polarised): 37 s on 16 vCPUs (Intel Xeon)."]}}